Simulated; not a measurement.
{"formula": "MgHfNiPt", "space_group": "F-43m", "property": "relaxed structure and formation energy", "method": {"name": "r²SCAN", "program": "dft", "known_error": "On magnetic metals in our tests, it missed measured formation enthalpies by 0.08 eV per atom and volumes by 2% on average. Its competing phases and elements may have used any of our builds. Put on one zero, their energies agreed within 0.13 meV per atom in nine of ten, but about one magnetic run in fifty ended in another state."}, "notes": ["A learned potential took the relaxation's first steps, and DFT finished it. No distortion of lower symmetry was looked for, except any that an order of spins or orbitals brings, so the crystal may be unstable against one.", "The values with spin–orbit coupling rest on a further run, with no atom moved and the spins started along c. All the others leave it out.", "The hull is built from a list of measured and predicted phases of these elements, in the same method. Most of those were relaxed by a learned potential and then loosely by DFT, which in a few left the potential's cell as it was.", "In our tests the cohesive energies of 22 transition metals missed by 0.4 eV per atom on average, and a compound carries its elements' errors in proportion.", "The states at the Fermi level are averaged over about 0.1 eV.", "Our list of phases has no other structure of this formula, so none was compared."], "caution": "Some of these results are doubtful; see the notes after them.", "values": {"formation_energy_eV_per_atom": -0.716, "energy_above_hull_meV_per_atom": 64, "cohesive_energy_eV_per_atom": 5.32, "band_gap_eV": 0.0, "states_at_fermi_level_per_eV_per_atom": 0.46, "unenhanced_sommerfeld_coefficient_mJ_per_K2_per_mol_of_atoms": 1.08, "density_g_per_cm3": 11.91, "volume_Å3_per_atom": 15.91, "magnetic_order": "antiferromagnetic", "kind_of_order_is_decided_in_this_method": true, "net_moment_μB_per_formula_unit": 0.0, "formation_energy_with_spin_orbit_eV_per_atom": -0.713, "band_gap_with_spin_orbit_eV": 0.0, "states_at_fermi_level_with_spin_orbit_per_eV_per_atom": 0.45, "dimensions_of_bonding": 3, "is_polar": false, "nearest_neighbours_Å": {"Hf–Pt": 2.74, "Mg–Ni": 2.74}, "neighbours": {"Mg": "4 Ni at 2.74 Å, 4 Pt at 2.74 Å and 6 Hf at 3.17 Å", "Hf": "4 Pt at 2.74 Å, 4 Ni at 2.74 Å and 6 Mg at 3.17 Å", "Ni": "4 Mg at 2.74 Å, 4 Hf at 2.74 Å and 6 Pt at 3.17 Å", "Pt": "4 Hf at 2.74 Å, 4 Mg at 2.74 Å and 6 Ni at 3.17 Å"}, "lowest_mixture_of_other_formulas": [{"formula": "HfNi3", "space_group": "R-3m", "share_of_atoms": 0.333, "formation_energy_eV_per_atom": -0.498, "structure_is_from": "the Materials Project"}, {"formula": "HfPt", "space_group": "Cmcm", "share_of_atoms": 0.333, "formation_energy_eV_per_atom": -1.221, "structure_is_from": "the Materials Project"}, {"formula": "Mg3Pt", "space_group": "P6_3cm", "share_of_atoms": 0.333, "formation_energy_eV_per_atom": -0.62, "structure_is_from": "the Materials Project"}], "energy_above_that_mixture_meV_per_atom": 64}, "structure": {"cell": {"a": 6.338}, "sites": [["Mg", "4a", 0, 0, 0], ["Hf", "4b", 0.5, 0.5, 0.5], ["Ni", "4c", 0.25, 0.25, 0.25], ["Pt", "4d", 0.75, 0.75, 0.75]], "relaxed_in": "r²SCAN", "before_relaxation": {"source": "a calculated one from the Alexandria database", "space_group": "F-43m", "cell": {"a": 6.382}, "sites": [["Mg", "4a", 0, 0, 0], ["Hf", "4b", 0.5, 0.5, 0.5], ["Ni", "4c", 0.25, 0.25, 0.25], ["Pt", "4d", 0.75, 0.75, 0.75]]}}, "notes_on_the_results": {"notes": ["The formation energy is relative to hcp Mg, hcp Hf, ferromagnetic fcc Ni and fcc Pt.", "Only some starts reach its moments, and DFT often gives such a metal moments that the real one lacks, so this one's may not be real."]}, "run_times": {"relaxation_and_ground_state": ["The learned potential PET-OMat, first guess at the structure, which DFT may not use (4 atoms): 10 s on 4 vCPUs (AMD EPYC).", "r²SCAN single point, 8 runs: from 6 s (4 atoms, 8×8×8 k-mesh, light settings) to 19 s (8 atoms, 256 k-points, spin-polarised, light settings) on 4 vCPUs (AMD EPYC), summing to 82 s.", "r²SCAN single point (8 atoms, 1,728 k-points, spin-polarised): 22 s on 16 vCPUs (AMD EPYC).", "r²SCAN relaxation, 4 runs (4 atoms): from 8 s (9×9×9 k-mesh, 4 steps) to 18 s (3,456 k-points, 4 steps) on 4 vCPUs (AMD EPYC), summing to 52 s.", "r²SCAN single point with band energies (8 atoms, 1,728 k-points, bands at 180 k-points, spin-polarised): 30 s on 16 vCPUs (AMD EPYC).", "r²SCAN single point with density of states (8 atoms, 196 k-points, 1,568-point k-mesh for the density of states, spin-polarised): 19 s on 16 vCPUs (AMD EPYC).", "r²SCAN+SOC single point with density of states (8 atoms, 196 k-points, 1,568-point k-mesh for the density of states): 97 s on 16 vCPUs (AMD EPYC).", "Together these used 54 vCPU-minutes."]}}